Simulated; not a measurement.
{"formula": "PbFeNpO6", "space_group": "P-31c", "property": "relaxed structure and formation energy", "method": {"name": "r²SCAN+U (U = 2.5 eV on Fe)", "program": "dft", "known_error": "On oxides and halides with a U in our tests, it missed measured formation enthalpies by 0.03 eV per atom and volumes by 1% on average."}, "notes": ["A learned potential took the relaxation's first steps, and DFT finished it. No distortion of lower symmetry was looked for, except any that an order of spins or orbitals brings, so the crystal may be unstable against one.", "The values with spin–orbit coupling rest on a further run, with no atom moved and the spins started along c. All the others leave it out. With Pa to Cm we haven't tested the coupling's effect on the formation energy against measurement, and it can differ much between functionals and between programs.", "The hull is built from a list of measured and predicted phases of these elements, in the same method. Most of those were relaxed by a learned potential and then loosely by DFT, which in a few left the potential's cell as it was.", "The energies of the metals with a U, and of O₂, F₂ and Cl₂, each have a shift that is fitted to measured formation enthalpies.", "The formation energy is relative to fcc Pb, Fe's fitted energy, α-Np and O₂'s fitted energy.", "Our list of phases has no other structure of this formula, so none was compared.", "Neptunium has no stable isotope, so this crystal is radioactive.", "Its gap is called direct or indirect in the zone of the magnetic cell, which is twice as large as the crystal's primitive cell and folds its bands.", "In our tests on oxides, the gap in r²SCAN with a U missed measured ones by 0.5 eV on average, and was about as often too wide as too narrow.", "With spin–orbit coupling a gap in r²SCAN+U is usually too narrow, so it needn't be nearer the real one than the gap without.", "r²SCAN+U can choose the wrong magnetic order, or give one to a crystal that really has none."], "caution": "Some of these results are doubtful; see the notes after them.", "structure": {"cell": {"a": 5.391, "c": 10.597}, "sites": [["Pb", "2b", 0, 0, 0], ["Fe", "2c", "1/3", "2/3", 0.25], ["Np", "2d", "2/3", "1/3", 0.25], ["O", "12i", 0.0017, 0.3733, 0.6468]], "relaxed_in": "r²SCAN+U (U = 2.5 eV on Fe)", "before_relaxation": {"source": "a calculated one from the Alexandria database", "space_group": "P-31c", "cell": {"a": 5.437, "c": 10.74}, "sites": [["Pb", "2b", 0, 0, 0], ["Fe", "2c", "1/3", "2/3", 0.25], ["Np", "2d", "2/3", "1/3", 0.25], ["O", "12i", 0.0024, 0.3732, 0.6474]]}}, "values": {"formation_energy_eV_per_atom": -2.117, "energy_above_hull_meV_per_atom": 95, "band_gap_eV": 0.59, "gap_is_direct": false, "least_direct_gap_eV": 0.64, "density_g_per_cm3": 7.42, "volume_Å3_per_atom": 14.82, "magnetic_order": "antiferromagnetic", "kind_of_order_is_decided_in_this_method": true, "net_moment_μB_per_formula_unit": 0.0, "formation_energy_with_spin_orbit_eV_per_atom": -2.122, "band_gap_with_spin_orbit_eV": 0.46, "dimensions_of_bonding": 3, "is_polar": false, "nearest_neighbours_Å": {"Np–O": 2.02, "Fe–O": 2.03, "Pb–O": 2.54}, "neighbours": {"Pb": "6 O at 2.54 Å [PbO₆ octahedron, angles 86 to 94°]", "Fe": "6 O at 2.03 Å [FeO₆ octahedron, angles 79 to 94°]", "Np": "6 O at 2.02 Å [NpO₆ octahedron, angles 80 to 94°]", "O": "1 Np at 2.02 Å, 1 Fe at 2.03 Å and 1 Pb at 2.54 Å"}, "shortest_distances_of_other_pairs_Å": {"Fe–Np": 3.11}, "lowest_mixture_of_other_formulas": [{"formula": "PbNpO4", "space_group": "Pbcm", "share_of_atoms": 0.667, "formation_energy_eV_per_atom": -2.608, "structure_is_by_analogy": true}, {"formula": "Fe2O3", "space_group": "R-3c", "share_of_atoms": 0.278, "formation_energy_eV_per_atom": -1.703, "structure_is_from": "the Materials Project"}, {"formula": "O2", "share_of_atoms": 0.056}], "energy_above_that_mixture_meV_per_atom": 95}, "notes_on_the_results": {"notes": ["Through its 6 O, Pb shares corners with 6 Fe and 6 Np. Through its 6 O, Fe shares edges with 3 Np, and corners with 6 Pb. Through its 6 O, Np shares edges with 3 Fe, and corners with 6 Pb.", "Occupations of the d shells' natural orbitals, out of 1 for each spin, with U = 2.5 eV on Fe: Fe, majority 1.00 × 2, 0.99 × 3 and minority 0.27 × 2, 0.10 × 2, 0.08.", "Spin–orbit coupling changes the gap by at most a third, and on average narrows the direct gaps by under a third of the least one, so the bands are taken not to be inverted by it. Its band edges weren't searched for again with spin–orbit coupling, so its gap with that may be too wide."]}, "run_times": {"relaxation_and_ground_state": ["The learned potential PET-OMat, first guess at the structure, which DFT may not use (18 atoms): 10 s on 4 vCPUs (AMD EPYC).", "r²SCAN+U single point, 8 runs (18 atoms): from 24 s (48 k-points, light settings) to 2.0 min (48 k-points, spin-polarised) on 4 vCPUs (Intel Xeon), summing to 7.3 min.", "r²SCAN+U single point, 8 runs (spin-polarised): from 14 s (36 atoms, 24 k-points, light settings) to 2.7 min (36 atoms, 96 k-points) on 16 vCPUs, summing to 5.4 min.", "r²SCAN+U search for the lowest filling of the orbitals (18 atoms, 12 k-points, spin-polarised, light settings): 1.8 min on 4 vCPUs (Intel Xeon).", "r²SCAN+U relaxation (18 atoms, 75 k-points, spin-polarised, 6 steps): 48 s on 16 vCPUs (AMD EPYC).", "r²SCAN+U single point with band energies, 4 runs (36 atoms, spin-polarised): from 22 s (24 k-points, bands at 16 k-points) to 2.4 min (96 k-points, bands at 30 k-points) on 16 vCPUs, summing to 6.6 min.", "r²SCAN+U+SOC single point with band energies (36 atoms, 24 k-points, bands at 16 k-points): 12 min on 16 vCPUs (Intel Xeon).", "Together these used 7.3 vCPU-hours."]}}